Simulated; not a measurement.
{"formula": "YMn4Fe8", "space_group": "I4/mmm", "property": "electric field gradients and quadrupole couplings", "method": {"name": "r²SCAN", "program": "dft", "known_error": "In our tests on 74 crystals, none a known magnet or with a U, 83 quadrupole couplings lay typically 10% from the measured ones, but small ones can be far off, and in four salts with nearly degenerate d orbitals Fe's Mössbauer splittings were mostly 1.6 to 3 times too large."}, "notes": ["The gradients are for atoms at rest. Vzz is the tensor's principal value of largest size. A coupling is the size of eQVzz/h, for the isotope's tabulated quadrupole moment Q (Stone, IAEA, INDC(NDS)-0833, 2021). A site's number counts its element's sites in the structure's order.", "The gradients are those of the magnetic state, whose order, uneven filling of the orbitals or slight distortion can give a site a gradient or an asymmetry that the structure's symmetry forbids. Where it makes a site's atoms differ, the largest is given. An NQR line leaves out the hyperfine field of that order, which would split it.", "The remaining notes are on the crystal's structure and ground state.", "r²SCAN puts the magnetic metals Cr, Fe and Co too low in energy beside many of their compounds, so one that has been made can seem unstable, most of all where that element is among its competing phases.", "r²SCAN can give a metal moments that are too large, or that the real one lacks, and can choose the wrong order."], "caution": "Some of these results are doubtful; see the notes after them.", "values": {"sites": {"Y": {"Vzz_1e21_V_per_m2": 4.59, "asymmetry": 0.0}, "Mn": {"Vzz_1e21_V_per_m2": 4.71, "asymmetry": 0.2, "Vzz_axis": "at 25° to its shortest bond (to Mn)", "isotope": "55Mn", "quadrupole_coupling_size_MHz": 37.6, "highest_NQR_line_MHz": 11.2}, "Fe1": {"Vzz_1e21_V_per_m2": -2.58, "asymmetry": 0.79}, "Fe2": {"Vzz_1e21_V_per_m2": -7.42, "asymmetry": 0.54}}}, "structure": {"cell": {"a": 8.668, "c": 4.692}, "sites": [["Y", "2a", 0, 0, 0], ["Mn", "8f", 0.25, 0.25, 0.25], ["Fe", "8i", 0.3611, 0, 0], ["Fe", "8j", 0.2639, 0.5, 0]], "relaxed_in": "r²SCAN", "starting_structure": "a calculated one from the Alexandria database"}, "ground_state": {"method": "r²SCAN", "program": "dft", "energy_above_hull_meV_per_atom": 182, "magnetic_order": "antiferromagnetic"}, "notes_on_the_results": {"notes": ["By Löwdin's projections, Mn's d orbitals hold 5.81 electrons, and dxy + dx²−y² − (dxz + dyz)/2 − dz² is +0.10, with z along the axis of Vzz. These counts move charge from anions to cations, so they compare only between sites with like neighbours, and to about 0.03 electron. A positive imbalance makes Vzz more positive, but uneven p orbitals, which aren't counted, often outweigh it.", "At Y, Fe1 and Fe2, a coarser mesh of k-points may change the gradient by up to a quarter, or by 0.04 × 10²¹ V/m² where it is small.", "The remaining notes are on the crystal's structure and ground state.", "In its magnetic order, a distortion shifts atoms by up to 0.03 Å, which is averaged out in the structure that is given."]}, "run_times": {"this_property": ["r²SCAN single point with electric field gradients, 2 runs (26 atoms, spin-polarised): 79 s (160 k-points) and 1.8 min (300 k-points) on 16 vCPUs (Intel Xeon).", "r²SCAN single point (26 atoms, 324 k-points, spin-polarised): 2.0 min on 16 vCPUs (AMD EPYC).", "Together these used 82 vCPU-minutes."]}}